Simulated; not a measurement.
{"formula": "SrAu2Si2", "space_group": "I4/mmm", "property": "optical response and colour of a metal", "method": {"name": "r²SCAN", "program": "dft", "known_error": "In our tests on 21 metals, its reflectance near 633 nm missed the measured one by 4 percentage points in the median, but by 19 to 28 in copper, TiN and AuAl₂, and in an earlier test by 38 in VN."}, "notes": ["The spectrum is that of independent particles, without local fields or spin–orbit coupling. The free electrons' damping isn't calculated, but taken as 0.1 eV. The transitions between bands are smeared by 0.1 eV, and their lifetimes, which would smooth peaks and dips, are left out.", "r²SCAN puts the filled d bands of Au too high, so any transitions from them begin too low, in a true metal by some tenths of an eV.", "The lowest plasmon is taken as the first energy at which ε₁ rises through zero with an ε₂ under 2, or under 5 if that zero is sharp. The strongest peak of energy loss can lie far higher. Over 8 eV ε₁ often grazes zero, so the plasmon can be many eV wide, and another zero could have counted. Its energy hasn't been tested against measurement.", "The remaining notes are on the crystal's structure and ground state.", "A crystal with this formula and space group has been made, but this one began from another, predicted structure, and needn't have the same arrangement of atoms."], "structure": {"cell": {"a": 4.437, "c": 10.481}, "sites": [["Sr", "2a", 0, 0, 0], ["Au", "4e", 0, 0, 0.3631], ["Si", "4d", 0, 0.5, 0.25]], "relaxed_in": "r²SCAN", "starting_structure": "a calculated one from the Alexandria database"}, "values": {"unscreened_plasma_energy_of_free_electrons_eV": 6.52, "least_unscreened_plasma_energy_over_polarisations_eV": 4.56, "polarisation_of_plasmon_and_onset": "across c", "lowest_plasmon_eV": 12.63, "interband_onset_eV": null, "reflectance_percent": {"450 nm": 59, "550 nm": 59, "633 nm": 62, "650 nm": 63}, "permittivity_at_633_nm": {"ε1": -9.1, "ε2": 9.5}, "interband_ε2": {"0.5 eV": 30, "0.75 eV": 22, "1 eV": 24, "1.25 eV": 26, "1.5 eV": 14, "2 eV": 8.7, "3 eV": 6.5, "5 eV": 6.2}, "plasmonic_quality_−ε1/ε2_at_633_nm": 0.96, "colour_CIELAB": {"L*": 81, "a*": 2, "b*": 1, "C*": 2}, "sunlight_absorbed_by_an_opaque_piece_percent": 33, "daylight_through_a_10_nm_film_percent": 34, "width_of_hyperbolic_range_eV": 0.0, "absorption_of_a_small_sphere_in_water_um2_per_um3": {"400 to 700 nm": 22, "700 to 1350 nm": 5.9}, "mean_interband_ε2_from_800_to_2500_nm": 23}, "ground_state": {"method": "r²SCAN", "program": "dft", "energy_above_hull_meV_per_atom": 108, "magnetic_order": "none"}, "notes_on_the_results": {"notes": ["A reflectance is a flat surface's at normal incidence, and the colour is that of its mirror reflection in daylight. They and ε are means over polarisations. The film is free-standing, and the sunlight is AM1.5G. The sphere is far smaller than the wavelength, and a value for a range is a mean over photon energy.", "The crystal is so anisotropic that the film is calculated from the whole tensor of ε, and not from its mean. The film's value is the daylight that passes through flat grains which are much wider than the wavelength, averaged over all their orientations, for unpolarised light that falls face on. A single crystal 10 nm thick would pass 30 to 38%, depending on its orientation. A film whose grains are far smaller than its thickness would pass 35%, by Bruggeman's effective medium. We haven't tested either model of the grains against a measured film, and grains of a size between them can give a value outside both.", "The free electrons' plasma energy is 6.52 eV (7.3 across c and 4.6 along c). The plasmon is given for light polarised across c, where the crystal conducts best. That polarisation's ε₁ first rises through zero at 6.35 eV, but with an ε₂ of 4.0 that is too damped to count as a plasmon. With such a loss a zero counts only if its width is under a fifth of its energy, and this one's width is 5.36 eV. The lowest zero that is sharp, or has little loss, is the plasmon at 12.63 eV.", "For light polarised across c, the ε₂ of the transitions between bands is already over 1 at 0.3 eV, the lowest energy that is looked at, so no onset is given. A clear window, in which it stays under 1 just above the plasmon, is looked for only where the plasmon lies under 5 eV.", "At 633 nm, by axis, ε is −16 + 10i across c and 4.4 + 7.6i along c. Depending on the polarisation, it reflects 78% across c and 31% along c, a contrast of 47 points.", "The absorption of a small sphere of it in water has no strong, clear peak between 0.5 and 5 eV, but rises to 72 μm² per μm³ by 5 eV. The sphere's plasmon needs ε₁ near −3.5 and a small ε₂.", "From 1.66 eV to 2.73 eV, ε₁ is negative for one polarisation and positive for another, and that is the widest of several such stretches. But to count as hyperbolic it has to be larger in size than ε₂ in both, and no such range is 0.05 eV wide. Within that stretch it comes nearest at 2.24 eV, where ε is −11 + 9.2i across c and 7.2 + 9.5i along c.", "The remaining notes are on the crystal's structure and ground state.", "Another structure of this formula, a measured one (COD 7209413) in space group I4/mmm too but with its atoms arranged differently, lies 100 meV per atom below the crystal."]}, "run_times": {"this_property": ["r²SCAN single point with independent-particle optics (5 atoms, 600 k-points, 65 bands, k·p interpolation between the k-points): 31 s on 4 vCPUs (AMD EPYC)."]}}